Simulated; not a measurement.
{"formula": "Ca2Ag3InSn4", "space_group": "P-4m2", "property": "Mössbauer parameters", "of": {"nucleus": "119Sn"}, "method": {"name": "r²SCAN", "program": "dft", "known_error": "In our tests its isomer shifts missed 27 measured ones by 0.12 mm/s on average, and its splittings were typically a quarter off, and too large for tin(II)."}, "notes": ["The parameters are for atoms at rest. Velocities are for the γ ray of 23.87 keV. The splitting has the sign of eQVzz, for the excited level's tabulated quadrupole moment Q of −132 mb (Stone, IAEA, INDC(NDS)-0833, 2021). A site's number counts its element's sites in the structure's order.", "The isomer shift is against CaSnO₃ or SnO₂, from the density at the nucleus by a straight line that is fitted to the measured shifts of 27 sites. How well it ranks similar crystals hasn't been tested.", "Spin–orbit coupling is left out, which can move the gradients at and beside In and Sn. In our tests it moved some heavy elements' by next to nothing, and Bi's in Bi₂Se₃ by over half.", "The remaining notes are on the crystal's structure and ground state.", "r²SCAN puts grey tin, the reference for Sn, about 0.1 eV per atom too far below white tin, the metal (against the real difference in Mehl et al., arXiv:2010.07168). So a metal's formation energy can be about 0.1 eV too high for each Sn atom, as our fit to measured intermetallics also finds, with a wide scatter. That changes its energy above the hull only where elemental Sn is a competing phase."], "structure": {"cell": {"a": 4.492, "c": 12.418}, "sites": [["Ca", "2g", 0, 0.5, 0.2567], ["Ag", "1a", 0, 0, 0], ["Ag", "2g", 0, 0.5, 0.6411], ["In", "1b", 0.5, 0.5, 0], ["Sn", "1c", 0.5, 0.5, 0.5], ["Sn", "1d", 0, 0, 0.5], ["Sn", "2g", 0, 0.5, 0.855]], "relaxed_in": "r²SCAN", "starting_structure": "a guess, made by putting other elements into a known structure and scaling its cell"}, "values": {"sites": {"Sn1": {"isomer_shift_mm_per_s": 2.18, "quadrupole_splitting_mm_per_s": 1.17, "Vzz_1e21_V_per_m2": -14.2, "asymmetry": 0, "Vzz_axis": "along c"}, "Sn2": {"isomer_shift_mm_per_s": 2.17, "quadrupole_splitting_mm_per_s": 1.23, "Vzz_1e21_V_per_m2": -14.9, "asymmetry": 0, "Vzz_axis": "along c"}, "Sn3": {"isomer_shift_mm_per_s": 1.85, "quadrupole_splitting_mm_per_s": 0.52, "Vzz_1e21_V_per_m2": -5.97, "asymmetry": 0.6, "Vzz_axis": "along c (towards a neighbouring Ag)"}}, "mean_isomer_shift_mm_per_s": 2.01}, "ground_state": {"method": "r²SCAN", "program": "dft", "energy_above_hull_meV_per_atom": 38, "magnetic_order": "none"}, "notes_on_the_results": {"notes": ["By Löwdin's projections, Sn1's valence shell holds 1.55 s and 2.97 p electrons, of which the p orbital along the axis of Vzz holds 1.22 electrons, and the two across it 0.88 each on average; Sn2's valence shell holds 1.55 s and 2.99 p electrons, of which the p orbital along the axis of Vzz holds 1.23 electrons, and the two across it 0.88 each on average; Sn3's valence shell holds 1.40 s and 3.27 p electrons, of which the p orbital along the axis of Vzz holds 1.13 electrons, and the two across it 1.07 each on average. These counts move charge from anions to cations, so they compare only between sites with like neighbours, and to about 0.03 electron. In our tests such counts followed large changes of a gradient, but not always those of about 10%. In a few test crystals an s electron was worth about +3.6 mm/s of shift, and a p electron −0.4."]}, "run_times": {"this_property": ["r²SCAN single point with electric field gradients, 2 runs (10 atoms): 18 s (768 k-points) and 30 s (1,568 k-points) on 16 vCPUs (AMD EPYC).", "r²SCAN single point (10 atoms, 384 k-points): 49 s on 4 vCPUs (AMD EPYC).", "Together these used 16 vCPU-minutes."]}}